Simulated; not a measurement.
{"formula": "Ca9Sn3N2", "space_group": "P-3m1", "property": "electric field gradients and quadrupole couplings", "method": {"name": "r²SCAN", "program": "dft", "known_error": "In our tests on 74 crystals, none a known magnet or with a U, 83 quadrupole couplings lay typically 10% from the measured ones, but small ones can be far off, and in four salts with nearly degenerate d orbitals Fe's Mössbauer splittings were mostly 1.6 to 3 times too large."}, "notes": ["The gradients are for atoms at rest. Vzz is the tensor's principal value of largest size. A coupling is the size of eQVzz/h, for the isotope's tabulated quadrupole moment Q (Stone, IAEA, INDC(NDS)-0833, 2021). A site's number counts its element's sites in the structure's order.", "Spin–orbit coupling is left out, which can move the gradients at and beside Sn. In our tests it moved some heavy elements' by next to nothing, and Bi's in Bi₂Se₃ by over half.", "The gradients are those of the magnetic state, whose order, uneven filling of the orbitals or slight distortion can give a site a gradient or an asymmetry that the structure's symmetry forbids. Where it makes a site's atoms differ, the largest is given. An NQR line leaves out the hyperfine field of that order, which would split it.", "The remaining notes are on the crystal's structure and ground state.", "r²SCAN can give a metal moments that are too large, or that the real one lacks, and can choose the wrong order."], "caution": "Some of these results are doubtful; see the notes after them.", "structure": {"cell": {"a": 6.966, "c": 8.562}, "sites": [["Ca", "3e", 0.5, 0, 0], ["Ca", "6i", 0.1751, 0.8249, 0.3203], ["Sn", "1a", 0, 0, 0], ["Sn", "2d", "1/3", "2/3", 0.661], ["N", "2d", "1/3", "2/3", 0.1667]], "relaxed_in": "r²SCAN", "starting_structure": "a calculated one from the Alexandria database"}, "values": {"sites": {"Ca1": {"Vzz_1e21_V_per_m2": -7.37, "asymmetry": 0.06, "isotope": "43Ca", "quadrupole_coupling_size_MHz": 7.27, "highest_NQR_line_MHz": 1.56}, "Ca2": {"Vzz_1e21_V_per_m2": -3.11, "asymmetry": 0.04, "isotope": "43Ca", "quadrupole_coupling_size_MHz": 3.06, "highest_NQR_line_MHz": 0.656}, "Sn1": {"Vzz_1e21_V_per_m2": 1.68, "asymmetry": 0.0}, "Sn2": {"Vzz_1e21_V_per_m2": null}, "N": {"Vzz_1e21_V_per_m2": 0.1, "asymmetry": 0.0, "Vzz_axis": "along c", "isotope": "14N", "quadrupole_coupling_size_MHz": 0.048, "highest_NQR_line_MHz": 0.036}}}, "ground_state": {"method": "r²SCAN", "program": "dft", "energy_above_hull_meV_per_atom": 0, "magnetic_order": "ferromagnetic"}, "notes_on_the_results": {"notes": ["In 10²¹ V/m², Vzz comes out as −0.27 (asymmetry 0.00) at Sn2. That isn't given as a value, since it changes much with the k-points.", "At N, a coarser mesh of k-points changes the gradient by 8%.", "By Löwdin's projections, N's p orbital along the axis of Vzz holds 1.45 electrons, and the two across it 1.45 each on average. These counts move charge from anions to cations, so they compare only between sites with like neighbours, and to about 0.03 electron. In our tests an imbalance of under 0.2 electron followed the gradient poorly.", "At Ca1, Ca2 and Sn1, a coarser mesh of k-points may change the gradient by up to a quarter, or by 0.04 × 10²¹ V/m² where it is small."]}, "run_times": {"this_property": ["r²SCAN single point with electric field gradients, 2 runs (14 atoms, spin-polarised): 28 s (288 k-points) and 37 s (486 k-points) on 16 vCPUs (AMD EPYC).", "r²SCAN single point (14 atoms, 288 k-points, spin-polarised): 37 s on 16 vCPUs (AMD EPYC).", "Together these used 27 vCPU-minutes."]}}